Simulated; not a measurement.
{"formula": "Ti2AlC", "space_group": "R-3m", "property": "electron–phonon coupling and superconductivity", "method": {"name": "Harmonic phonons and their coupling to the electrons by linear response in r²SCAN, without spin–orbit coupling, and then the isotropic Eliashberg equations, with an assumed μ* of 0.13, the conventional value (arXiv:cond-mat/9604124), which we take at the phonons' root mean square energy", "program": "dft", "known_error": "In our tests on 39 superconductors it gave 0.3 to 5.5 times the measured transition temperature, and typically 1.3 times, on 20 its λ was typically 1.5 times the value inferred from experiment, and a few metals that hardly superconduct, or don't, got transitions of up to 12 K."}, "notes": ["The mesh of phonons stands for a supercell 11 Å wide. The electrons' smearing of 0.4 eV, with which the phonons were calculated, can hide a weak charge-density wave. For the sums over the Fermi surface, the phonons and their coupling were interpolated onto a much denser mesh.", "A transition temperature of zero means that none was found down to 0.1 K."], "caution": "Some of these results are doubtful; see the notes after them.", "structure": {"cell": {"a": 3.056, "c": 20.656}, "sites": [["Ti", "6c", 0, 0, 0.2221], ["Al", "3a", 0, 0, 0], ["C", "3b", 0, 0, 0.5]], "relaxed_in": "r²SCAN", "starting_structure": "a calculated one from the Alexandria database"}, "values": {"electron_phonon_coupling_lambda": 0.19, "lambda_by_the_element_that_moves": {"Ti": 0.1, "Al": 0.06, "C": 0.03}, "three_lowest_branches_share_of_lambda_percent": 38, "most_strongly_coupled_share_of_the_zone_that_gives_half_of_lambda_percent": 42, "superconducting_temperature_K": 0.0, "superconducting_temperature_at_other_mu_star_K": {"0.10": 0, "0.16": 0}, "superconducting_temperature_anisotropic_K": 0.0, "sommerfeld_coefficient_with_phonon_enhancement_mJ_per_K2_per_mol_of_formula_units": 3.4, "states_of_both_spins_at_fermi_level_per_eV_per_atom": 0.3, "plasma_energy_eV": 3.7, "root_mean_square_fermi_speed_1e6_m_per_s": 0.5, "coupling_weighted_logarithmic_mean_phonon_energy_meV": 32, "coupling_weighted_root_mean_square_phonon_energy_meV": 41, "lambda_times_mean_square_phonon_energy_meV2": 320, "phonon_energy_below_which_half_of_lambda_lies_meV": 32, "highest_phonon_energy_meV": 84}, "measured": ["Measured on Ti2AlC (MAX phase, P63/mmc): Sommerfeld coefficient 1.15 mJ/(K²·mol of atoms) (low-temperature heat capacity)."], "ground_state": {"method": "r²SCAN", "program": "dft", "energy_above_hull_meV_per_atom": 47, "magnetic_order": "none"}, "notes_on_the_results": {"notes": ["With an eighth of the points on the mesh for the Fermi surface, λ comes out within 1%. The full mesh's density of states is within 3% of the converged one. The phonons' own mesh wasn't refined. The phonons were calculated directly at none of the wavevectors that would double the primitive cell, so an instability there could be missed.", "The remaining notes are on the crystal's structure and ground state.", "The crystal lies 47 meV per atom above another structure of this formula, one from the Materials Project in space group P6_3/mmc."]}, "run_times": {"this_property": ["r²SCAN single point (4 atoms, 200 k-points): 5 s on 4 vCPUs (Intel Xeon).", "r²SCAN relaxation (4 atoms, 722 k-points, 2 steps): 12 s on 4 vCPUs (Intel Xeon).", "r²SCAN relaxation (4 atoms, 4,624 k-points, 2 steps): 4 s on 16 vCPUs (AMD EPYC).", "r²SCAN DFPT electron–phonon coupling with its ground state, Boltzmann resistivity and Eliashberg equations (4 atoms, 675 k-points, 25-point q-mesh, 12,800-point fine k- and q-mesh): 17 min on 16 vCPUs (AMD EPYC).", "Together these used 4.6 vCPU-hours."]}}